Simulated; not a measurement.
{"formula": "YMgAg", "space_group": "P-62m", "property": "surface energy and work function", "of": {"face": "(1 0 -1 0)", "terminations": ["Mg, with Ag at 0.59 Å beneath it as cut", "YMgAg, with Mg at 1.61 Å beneath it as cut"]}, "method": {"name": "r²SCAN on a slab", "program": "dft", "known_error": "In our r²SCAN tests, work functions were 0.2 eV too low on average and up to 0.7 (37 faces of 16 crystals), and five elements' mean surface energies within 21% of measurement; compounds' are untested."}, "notes": ["The surface stress is rough: in our test on one face of a metal, it went from 0.8 to 1.9 N/m with the mesh and the thickness.", "The slab's two sides differ, so its energy and stress are their means, and any pair of numbers is in the order of the terminations.", "The slab is bare and stoichiometric. A learned potential (PET-OMat) chose its cut and starting positions, from which r²SCAN relaxed it, with its middle held. A reconstruction may have been missed, and no other thickness was tried."], "structure": {"cell": {"a": 7.633, "c": 4.187}, "sites": [["Y", "3f", 0.4136, 0, 0], ["Mg", "3g", 0.7563, 0, 0.5], ["Ag", "1a", 0, 0, 0], ["Ag", "2d", "1/3", "2/3", 0.5]], "relaxed_in": "r²SCAN", "starting_structure": "a measured one from the Crystallography Open Database", "slab": {"atoms": 18, "thickness_A": 13.2, "surface_cell": {"a": 4.19, "b": 7.63, "gamma": 90.0}}}, "values": {"mean_surface_energy_J_per_m2": 1.1, "work_function_eV": [3.59, 3.4], "mean_tensile_surface_stress_averaged_over_directions_N_per_m": 0.5, "outer_atoms_move_out_from_slab_middle_A": [{"Mg": -0.01}, {"Y": -0.23, "Mg": 0.0, "Ag": -0.1}]}, "ground_state": {"method": "r²SCAN", "program": "dft", "energy_above_hull_meV_per_atom": 0, "magnetic_order": "none"}, "notes_on_the_results": {"notes": ["The cut breaks 12.5 Y–Mg (3.46 Å), 9.4 Mg–Ag (2.80 to 2.95 Å), 9.4 Y–Ag (3.11 to 3.16 Å) and 6.3 Mg–Mg (3.22 Å) bonds per nm², for the two new faces together.", "Another cut of this face gives 1.12 J/m², as the mean of its two sides.", "Another cut of this face gives 1.22 J/m²."]}, "run_times": {"this_property": ["The learned potential PET-OMat, first guess at the structure, which DFT may not use (9 atoms): 11 s on 4 vCPUs (Intel Xeon).", "The learned potential PET-OMat, screening and relaxations of candidate slabs, 3 runs (at most 112 atoms): from 25 s (1 face) to 2.9 min (10 faces) on 16 vCPUs, summing to 3.9 min.", "r²SCAN relaxation in a fixed cell, 6 runs (cell with vacuum, 4 steps): from 24 s (27 atoms, 25 k-points) to 4.9 min (72 atoms, 15 k-points) on 16 vCPUs, summing to 8.7 min.", "r²SCAN single point, 7 runs: from 27 s (27 atoms, 64 k-points, cell with vacuum) to 3.9 min (72 atoms, 28 k-points, cell with vacuum) on 16 vCPUs (AMD EPYC), summing to 9.4 min.", "r²SCAN single point, 3 runs (9 atoms): from 29 s (1,024 k-points) to 91 s (1,127 k-points) on 4 vCPUs (AMD EPYC), summing to 3.3 min.", "Together these used 6.1 vCPU-hours.", "These runs were for 6 cuts of its faces together."]}}